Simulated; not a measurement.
{"material": "amorphous Si₅₃B₃₄H₁₃ at 2.191 g/cm³", "nominal_atomic_percent": {"B": 34.0, "H": 13.0, "Si": 53.0}, "how_its_cells_were_made": "Learned potentials (NEPs) cooled 6 melts of about 110 atoms (starting temperature 2200 to 2500 K) at 5.3 to 20 K/ps, at the stated density. Of several coolings of each, the amorphous one of lowest energy was annealed by the learned potential PET-MAD. The amorphous ones were 6 from NEP89. VASP, in r²SCAN+rVV10 without spin, then relaxed each glass's atoms at 0 K. Springs hindered gas molecules from forming while it was hot. The density is an input. So fast a quench leaves far more dangling bonds than a real film has, and the composition may really crystallise or unmix.", "cell": "Number 1 of 6. One cell's values scatter about the glass's.", "atoms_in_the_cell": {"B": 38, "H": 14, "Si": 59}, "structure": {"method": "A learned potential's quench, last relaxed in r²SCAN+rVV10 by our DFT code.", "cubic_cell_side_angstrom": 11.642, "positions_angstrom": {"B": [[4.27, 2.43, 5.13], [5.6, 11.43, 6.83], [6.65, 5.32, 2.67], [10.96, 8.33, 6.31], [5.71, 1.41, 7.45], [10.07, 9.7, 6.96], [10.52, 8.17, 4.53], [5.73, 1.51, 4.53], [6.62, 0.95, 5.97], [8.74, 7.84, 4.41], [8.82, 3.92, 1.32], [9.39, 9.48, 4.16], [5.9, 4.57, 1.35], [7.84, 0.26, 1.92], [8.65, 4.99, 11.58], [7.91, 9.22, 5.09], [4.06, 11.27, 5.92], [8.37, 4.86, 2.76], [7.22, 3.69, 2.13], [5.81, 2.52, 6.04], [5.55, 11.45, 5.04], [2.12, 5.47, 4.48], [3.25, 1.21, 5.98], [7.31, 3.81, 0.4], [3.1, 6.51, 5.32], [9.26, 5.63, 1.47], [0.03, 7.96, 0.42], [4.27, 2.32, 6.9], [8.08, 7.8, 6.11], [9.44, 8.1, 7.3], [9.13, 10.43, 5.66], [8.31, 9.38, 6.82], [3.0, 8.76, 7.76], [4.11, 0.73, 4.53], [10.74, 9.74, 5.3], [9.41, 0.61, 2.6], [4.13, 0.61, 7.39], [6.03, 6.37, 1.32]], "H": [[7.37, 4.98, 11.38], [11.32, 7.8, 3.72], [11.55, 2.96, 11.32], [7.95, 0.38, 0.71], [9.64, 3.05, 1.32], [3.78, 3.21, 7.53], [7.13, 7.14, 6.39], [8.24, 7.26, 3.52], [0.39, 8.01, 6.75], [3.55, 0.26, 8.38], [5.13, 7.09, 1.67], [7.14, 2.88, 11.33], [10.54, 10.34, 7.85], [4.05, 9.31, 8.23]], "Si": [[1.92, 9.22, 9.43], [5.33, 10.1, 11.57], [4.73, 7.86, 5.06], [5.65, 5.62, 4.45], [5.16, 8.27, 7.4], [9.11, 5.18, 9.6], [6.14, 9.7, 4.22], [7.19, 5.02, 8.18], [9.63, 1.84, 4.17], [0.34, 1.17, 7.95], [11.2, 0.27, 1.68], [3.0, 6.75, 7.33], [1.45, 6.2, 2.7], [1.19, 1.82, 2.42], [1.27, 2.87, 0.28], [2.86, 9.64, 5.92], [8.62, 0.7, 5.92], [11.07, 6.44, 1.52], [1.71, 8.37, 1.48], [0.23, 2.39, 4.45], [5.37, 5.58, 11.15], [3.3, 8.68, 11.34], [9.1, 10.17, 2.29], [0.93, 11.39, 9.73], [0.88, 4.34, 5.58], [1.56, 5.7, 8.95], [4.65, 1.59, 1.43], [7.84, 6.95, 0.73], [6.64, 9.99, 7.75], [3.08, 6.3, 10.9], [2.27, 4.88, 0.91], [2.44, 1.24, 10.66], [3.91, 5.14, 8.92], [8.52, 8.43, 10.72], [3.75, 4.19, 4.19], [5.8, 6.7, 8.97], [9.61, 1.39, 7.94], [9.78, 6.77, 5.81], [9.78, 7.35, 9.11], [10.28, 4.62, 6.06], [3.12, 0.49, 2.78], [6.85, 4.25, 5.96], [10.13, 3.68, 8.2], [0.91, 10.44, 4.86], [5.76, 3.84, 9.6], [0.28, 7.64, 10.06], [10.61, 11.53, 11.06], [1.41, 10.5, 2.54], [8.5, 0.51, 9.87], [10.22, 9.39, 0.33], [1.31, 0.88, 5.85], [0.85, 3.61, 7.94], [4.11, 3.82, 1.85], [6.61, 1.79, 2.72], [8.72, 3.99, 4.51], [6.28, 1.58, 9.41], [7.14, 10.13, 10.0], [4.7, 0.7, 10.96], [6.64, 10.17, 1.98]]}}, "density": {"method": "It's an input.", "g_per_cm3": 2.19}, "pressure": {"method": "The static pressure at that density, in r²SCAN+rVV10 by our DFT code.", "known_error": "It was within 1.5 GPa of VASP's in 19 films. It depends on the quench, and isn't a prediction of a deposited film's stress.", "gpa": 0.1}, "thermal_conductivity": {"method": "Calculated by the harmonic theory of Allen and Feldman, in r²SCAN+rVV10 without spin, by our plane-wave PAW DFT code. That relaxed the cell's atoms again at its volume, to 0.003 eV/Å, and found its force constants by perturbation theory, at 500 eV and the k-point (¼, ¼, ¼). They were interpolated to 4×4×4 wavevectors. The long-ranged forces of the Born charges are left out in this cell, where the filled and empty levels at that k-point, which may be a defect's, lie within 0.5 eV, and the levels there are smeared by 0.05 eV. A mode's diffusivity sums its couplings to the others by the heat flux, and we gave that sum's delta function a Gaussian's standard deviation of 1.3 meV, which is four spacings of the lower half of the modes. The modes have Bose–Einstein statistics, and the structure is frozen at every temperature. Anharmonicity, the long free paths of sound waves, any electrons' heat and a film's interfaces are left out.", "known_error": "It failed its check, and can read far too low. For 17 films of silicon nitride, silicon and carbon at room temperature, it gave a median 0.7 of the measured value, and 0.4 to 1.0 for eight in ten. It told them apart no better than one constant does. Hydrogenated silicon came out at a third of the measured value, and a bulk diamond-like carbon at under a tenth. Three carbon films read 0.8 to 1.5 at room temperature, and 0.4 to 0.9 at 100 K.", "cautions": ["Some of these results are doubtful; see the notes after them."], "at_300_k_w_per_m_k": 0.612, "along_x_y_and_z_at_300_k_w_per_m_k": [0.613, 0.574, 0.65], "by_temperature_w_per_m_k": {"100 K": 0.356, "150 K": 0.475, "200 K": 0.544, "250 K": 0.586, "300 K": 0.612, "400 K": 0.642, "500 K": 0.657, "600 K": 0.666}, "notes_on_the_results": {"cautions": ["In this cell, halving or doubling the Gaussian changes the value at 100 K by 12%."]}}, "run_times": ["r²SCAN+rVV10 relaxation, perturbation theory and Allen–Feldman sums in our DFT code (111 atoms): 604 s on 16 vCPUs (AMD EPYC)."]}